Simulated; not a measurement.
{"formula": "Y3PN5", "space_group": "I4/mcm", "property": "Raman spectrum", "method": {"name": "harmonic modes at Γ, from force constants by displacements in r²SCAN", "program": "The DFT code, with our own scripts for the modes and their symmetries", "known_error": "In our tests on 8 metals, half of 23 measured Raman lines were met within 2.1%, but three were 13 to 15% off."}, "notes": ["Only a few kinds of bond are examined in naming a mode's motion, so it may also stretch others.", "The lines' areas aren't calculated.", "Scattering by magnons is left out.", "The k-points can move a metal's low modes far: in our tests a denser mesh raised one by half in one metal, and made a large imaginary one real in another.", "Wavevectors q are in the reciprocal axes of the conventional cell."], "caution": "Some of these results are doubtful; see the notes after them.", "values": {"lines_allowed_by_symmetry": 15, "strongest_line_cm-1": null, "strongest_line_percent_of_area": null, "strongest_line_efficiency_1e-9_per_cm_per_sr": null, "total_efficiency_1e-9_per_cm_per_sr": null, "lines": [{"frequency_cm-1": 88, "symmetry": "Eg", "kinetic_energy_and_motion": "Y 98%"}, {"frequency_cm-1": 152, "symmetry": "B1g", "kinetic_energy_and_motion": "Y 100%"}, {"frequency_cm-1": 165, "symmetry": "Eg", "kinetic_energy_and_motion": "Y 84%"}, {"frequency_cm-1": 190, "symmetry": "A1g", "kinetic_energy_and_motion": "Y 100%"}, {"frequency_cm-1": 232, "symmetry": "Eg", "kinetic_energy_and_motion": "N 72%; shifts PN₄ groups"}, {"frequency_cm-1": 234, "symmetry": "B2g", "kinetic_energy_and_motion": "Y 88%"}, {"frequency_cm-1": 292, "symmetry": "Eg", "kinetic_energy_and_motion": "N 86%; turns PN₄ groups"}, {"frequency_cm-1": 306, "symmetry": "B2g", "kinetic_energy_and_motion": "N 45%, P 44%; shifts PN₄ groups"}, {"frequency_cm-1": 340, "symmetry": "B1g", "kinetic_energy_and_motion": "N 100%; bends PN₄ groups"}, {"frequency_cm-1": 538, "symmetry": "A1g", "kinetic_energy_and_motion": "N 100%; bends PN₄ groups"}, {"frequency_cm-1": 550, "symmetry": "Eg", "kinetic_energy_and_motion": "N 63%, P 34%; bends PN₄ groups"}, {"frequency_cm-1": 565, "symmetry": "B2g", "kinetic_energy_and_motion": "N 77%, P 23%; bends PN₄ groups"}, {"frequency_cm-1": 880, "symmetry": "Eg", "kinetic_energy_and_motion": "N 70%, P 29%; stretches P–N antisymmetrically"}, {"frequency_cm-1": 921, "symmetry": "A1g", "kinetic_energy_and_motion": "N 100%; stretches P–N symmetrically"}, {"frequency_cm-1": 947, "symmetry": "B2g", "kinetic_energy_and_motion": "N 74%, P 26%; stretches P–N antisymmetrically"}], "optical_modes_by_where_symmetry_allows_them": {"Raman": "3A1g + 2B1g + 4B2g + 6Eg", "infrared": "5A2u + 8Eu", "neither Raman nor infrared": "2A1u + 3A2g + 3B1u + B2u"}}, "structure": {"cell": {"a": 6.454, "c": 10.536}, "sites": [["Y", "4a", 0, 0, 0.25], ["Y", "8h", 0.1796, 0.6796, 0], ["P", "4b", 0, 0.5, 0.25], ["N", "4c", 0, 0, 0], ["N", "16l", 0.1389, 0.6389, 0.348]], "relaxed_in": "r²SCAN", "starting_structure": "a calculated one from the Alexandria database"}, "ground_state": {"method": "r²SCAN", "program": "dft", "energy_above_hull_meV_per_atom": 139, "magnetic_order": "ferromagnetic"}, "notes_on_the_results": {"notes": ["In r²SCAN the crystal has no gap, so any laser would be in resonance.", "Its harmonic spectrum, by frozen waves, has a mode of 111i cm⁻¹ at the zone-boundary point q = (0, 0, 1), so the crystal may distort at 0 K, and all of this is for the undistorted structure. r²SCAN can invent an imaginary mode in a magnetic metal: in our test it gave a stable ferromagnet (hcp Co) a large one, in two programs.", "The remaining notes are on the crystal's structure and ground state.", "DFT often gives a metal weak moments that the real one lacks, so this one's may not be real."]}, "run_times": {"this_property": ["r²SCAN finite-difference Γ-point phonons with their ground state (18 atoms, 432 k-points, spin-polarised): 9.7 min on 16 vCPUs (Intel Xeon)."]}}